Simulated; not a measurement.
{"formula": "SrAgAuZn2", "space_group": "Imm2", "property": "optical response and colour of a metal", "method": {"name": "r²SCAN", "program": "dft", "known_error": "In our tests on 21 metals, its reflectance near 633 nm missed the measured one by 4 percentage points in the median, but by 19 to 28 in copper, TiN and AuAl₂, and in an earlier test by 38 in VN."}, "notes": ["The spectrum is that of independent particles, without local fields or spin–orbit coupling. The free electrons' damping isn't calculated, but taken as 0.1 eV. The transitions between bands are smeared by 0.1 eV, and their lifetimes, which would smooth peaks and dips, are left out.", "A reflectance is a flat surface's at normal incidence, and the colour is that of its mirror reflection in daylight. They and ε are means over polarisations. The film is free-standing and has that mean ε, and the sunlight is AM1.5G. The sphere is far smaller than the wavelength, and a value for a range is a mean over photon energy.", "r²SCAN puts the filled d bands of Ag and Au too high, so any transitions from them begin too low, in a true metal by some tenths of an eV.", "The lowest plasmon is taken as the first energy at which ε₁ rises through zero with an ε₂ under 2, or under 5 if that zero is sharp. The strongest peak of energy loss can lie far higher. Over 8 eV ε₁ often grazes zero, so the plasmon can be many eV wide, and another zero could have counted. Its energy hasn't been tested against measurement."], "values": {"unscreened_plasma_energy_of_free_electrons_eV": 5.61, "least_unscreened_plasma_energy_over_polarisations_eV": 5.23, "polarisation_of_plasmon_and_onset": "along b", "lowest_plasmon_eV": 8.7, "interband_onset_eV": null, "reflectance_percent": {"450 nm": 71, "550 nm": 73, "633 nm": 78, "650 nm": 79}, "permittivity_at_633_nm": {"ε1": -17, "ε2": 11}, "interband_ε2": {"0.5 eV": 78, "0.75 eV": 56, "1 eV": 43, "1.25 eV": 30, "1.5 eV": 21, "2 eV": 9.6, "3 eV": 4.1, "5 eV": 4.3}, "plasmonic_quality_−ε1/ε2_at_633_nm": 1.6, "colour_CIELAB": {"L*": 89, "a*": 2, "b*": 3, "C*": 4}, "sunlight_absorbed_by_an_opaque_piece_percent": 24, "daylight_through_a_10_nm_film_percent": 36, "width_of_hyperbolic_range_eV": 0.0, "absorption_of_a_small_sphere_in_water_um2_per_um3": {"400 to 700 nm": 24, "700 to 1350 nm": 3.3}, "mean_interband_ε2_from_800_to_2500_nm": 42}, "structure": {"cell": {"a": 4.278, "b": 4.381, "c": 11.424}, "sites": [["Sr", "2a", 0, 0, 0], ["Ag", "2b", 0, 0.5, 0.2468], ["Au", "2a", 0, 0, 0.3973], ["Zn", "2a", 0, 0, 0.6217], ["Zn", "2b", 0, 0.5, 0.7513]], "relaxed_in": "r²SCAN", "starting_structure": "a calculated one from the Alexandria database"}, "ground_state": {"method": "r²SCAN", "program": "dft", "energy_above_hull_meV_per_atom": 48, "magnetic_order": "none"}, "notes_on_the_results": {"notes": ["The free electrons' plasma energy is 5.61 eV (5.7 along a, 5.9 along b and 5.2 along c). The plasmon is given for light polarised along b, where the crystal conducts best. That polarisation's ε₁ first rises through zero at 7.84 eV, but with an ε₂ of 2.0 that is too damped to count as a plasmon. With such a loss a zero counts only if its width is under a fifth of its energy, and this one's width is 5.06 eV. The lowest zero that is sharp, or has little loss, is the plasmon at 8.70 eV. By axis, the lowest plasmons are: none under 8 eV along a, none under 8 eV (a zero at 7.84 eV is too damped) along b and 7.91 eV (a zero at 4.64 eV is too damped) along c.", "Up to 8 eV, the mean ε₂ of the transitions between bands has a local peak of 4.5 at 5.2 eV. For light polarised along b, the ε₂ of the transitions between bands is already over 1 at 0.3 eV, the lowest energy that is looked at, so no onset is given. A clear window, in which it stays under 1 just above the plasmon, is looked for only where the plasmon lies under 5 eV.", "At 633 nm, depending on the polarisation, it reflects 76% along a, 75% along b and 83% along c, a contrast of 8 points.", "Between 0.5 and 5 eV, a small sphere of it in water absorbs with its most prominent peak at 3.35 eV, where its cross-section for each volume is 120 μm² per μm³ and ε is −3.1 + 2.0i for the polarisation that absorbs most. The sphere's plasmon needs ε₁ near −3.5 and a small ε₂.", "From 4.64 eV to 4.81 eV, ε₁ is negative for one polarisation and positive for another, and that is the widest of several such stretches. But to count as hyperbolic it has to be larger in size than ε₂ in both, and no such range is 0.05 eV wide. Within that stretch it comes nearest at 4.72 eV, where ε is −0.25 + 3.6i along a, −0.67 + 3.6i along b and 0.08 + 4.8i along c."]}, "run_times": {"this_property": ["r²SCAN single point with independent-particle optics (5 atoms, 576 k-points, 74 bands, k·p interpolation between the k-points): 88 s on 4 vCPUs (AMD EPYC)."]}}